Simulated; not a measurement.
{"formula": "SnS2", "space_group": "P-3m1", "property": "shifts of the vibrations at Γ with pressure", "method": {"name": "harmonic modes at Γ, from force constants by displacements in r²SCAN+rVV10, in cells with 2% less and more volume, with the shape and atoms relaxed", "program": "The DFT code, with our own scripts for the modes and their slopes", "known_error": "In our tests on 14 insulators without moments, half of 62 measured slopes, all under 10 cm⁻¹ per GPa, were met within 0.4, and nine in ten within 1.1."}, "notes": ["A Grüneisen parameter is −d ln ν/d ln V, and a slope is that times the frequency over the bulk modulus, both at zero pressure and 0 K.", "Polar modes are taken at their transverse frequencies.", "In our tests, two codes' Grüneisen parameters differed by up to 0.15 for lines above 170 cm⁻¹, and mostly by up to 0.4 for those from 90 to 150, and none under 90 was compared.", "The values leave out spin–orbit coupling.", "The remaining notes are on the crystal's structure and ground state.", "The gap in r²SCAN+rVV10 is typically 20 to 30% too narrow, by our tests."], "structure": {"cell": {"a": 3.661, "c": 5.965}, "sites": [["Sn", "1a", 0, 0, 0], ["S", "2d", "1/3", "2/3", 0.2455]], "relaxed_in": "r²SCAN+rVV10", "starting_structure": "a calculated one from the Materials Project"}, "values": {"highest_mode_slope_cm-1_per_GPa": 1.0, "highest_mode_gruneisen_parameter": 0.07, "least_gruneisen_parameter_of_modes_from_50_cm-1": 0.07, "modes": [{"frequency_cm-1": 208, "symmetry": "Eu", "allowed_in": "infrared", "gruneisen_parameter": 0.4, "slope_cm-1_per_GPa": 3.4, "kinetic_energy_and_motion": "S 65%, Sn 35%; stretches Sn–S"}, {"frequency_cm-1": 210, "symmetry": "Eg", "allowed_in": "Raman", "gruneisen_parameter": 0.85, "slope_cm-1_per_GPa": 7.1, "kinetic_energy_and_motion": "S 100%"}, {"frequency_cm-1": 318, "symmetry": "A1g", "allowed_in": "Raman", "gruneisen_parameter": 0.46, "slope_cm-1_per_GPa": 5.9, "kinetic_energy_and_motion": "S 100%"}, {"frequency_cm-1": 344, "symmetry": "A2u", "allowed_in": "infrared", "gruneisen_parameter": 0.07, "slope_cm-1_per_GPa": 1.0, "kinetic_energy_and_motion": "S 65%, Sn 35%"}], "bulk_modulus_GPa": 25, "percent_change_of_axes_for_1_percent_of_volume": {"a": 0.09, "c": 0.82}}, "measured": ["The measured highest infrared-active phonon that isn't an LO mode is 339 cm⁻¹, at room temperature, by far-infrared reflectivity, on a single crystal (Mitrinovic, Fizika, 1978).", "A measured frequency includes anharmonicity, which a harmonic one leaves out, and a mode that the measurement doesn't see can lie higher.", "Measured: bulk modulus 27.9 GPa.", "Measured: bulk modulus 29 GPa (berndtite, single crystal, isothermal, linear P-V fit to 5 GPa, static compression)."], "ground_state": {"method": "r²SCAN+rVV10", "program": "dft", "energy_above_hull_meV_per_atom": 0, "magnetic_order": "none"}, "notes_on_the_results": {"notes": ["A separate calculation of its harmonic spectrum, by frozen waves, found no imaginary mode at its own wavevectors."]}, "run_times": {"this_property": ["r²SCAN+rVV10 relaxation in a fixed cell, 5 runs (3 atoms, 700 k-points): from 6 s to 14 s (both of those: 3 steps) on 4 vCPUs, summing to 46 s.", "r²SCAN+rVV10 finite-difference Γ-point phonons with their ground state, 3 runs (3 atoms, 243 k-points): 31 s each on 4 vCPUs (Intel Xeon), summing to 93 s.", "Together these used 9.3 vCPU-minutes."]}}